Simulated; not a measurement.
{"formula": "Ag2Cr2PS6", "space_group": "C2/m", "property": "phonon spectrum", "method": {"name": "harmonic phonons by finite displacements in r²SCAN", "program": "Our DFT code for the forces and phonopy 4.13 for the dynamical matrices, with our own scripts for the force constants, their interpolation and the sums", "known_error": "In our tests of r²SCAN, 11 of 136 crystals with a measured structure had an imaginary mode, and in 7 crystals whose lowest mode was at 20i to 73i cm⁻¹, VASP's lay within 9 cm⁻¹ of it. Those tests had phonopy's usual interpolation, and not this one, which hasn't been tested against measurement. It's least sure for the softest sound waves, which it can make too stiff or too soft, above all in layers, chains or molecules."}, "notes": ["The force constants are from frozen waves at 6 distinct wavevectors, on a superlattice that is at least 11 Å across.", "The LO–TO splitting is from Born charges and ε∞ found by perturbation theory in our DFT code with PBEsol+U, on the crystal as relaxed in PBEsol+U, with a U of 2.8 eV on Cr, so the longitudinal modes and the highest frequency are less sure than the rest.", "The optical frequencies at Γ are without the shift of the longitudinal modes.", "The zone's boundary is listed only where a wave doubles the cell.", "A negative frequency is an imaginary one.", "Wavevectors q are in the reciprocal axes of the conventional cell. After ≡ comes the shortest equivalent one.", "The remaining notes are on the crystal's structure and ground state.", "r²SCAN can choose the wrong magnetic order, or give one to a crystal that really has none."], "caution": "Some of these results are doubtful; see the notes after them.", "values": {"has_imaginary_modes": true, "most_imaginary_frequency_cm-1": -26, "most_imaginary_at": "q = (0, 0, 1/2)", "highest_frequency_cm-1": 424, "optical_frequencies_at_gamma_cm-1": [-20, 17, 35, 70, 120, 158, 172, 193, 233, 239, 249, 255, 256, 268, 269, 274, 280, 284, 294, 296, 300, 302, 303, 321, 325, 336, 344, 372, 372, 420], "highest_longitudinal_frequency_at_gamma_cm-1": 424, "frequencies_at_zone_boundary_cm-1": {"q = (0, 0, 1/2)": [-26, 10, 23, 26, 26, 68, 124, 125, 134, 160, 194, 232, 240, 250, 257, 259, 266, 269, 274, 278, 281, 283, 286, 300, 302, 302, 324, 330, 341, 354, 358, 386, 424], "q = (1/2, 1/2, 1/2)": [-20, 16, 25, 68, 82, 105, 123, 144, 154, 161, 174, 194, 206, 216, 250, 259, 259, 267, 273, 277, 283, 292, 298, 302, 312, 318, 334, 342, 357, 363, 380, 382, 391], "q = (1/2, 1/2, 0)": [-17, -4, 26, 70, 83, 93, 131, 139, 154, 172, 178, 190, 206, 209, 251, 255, 260, 268, 276, 280, 283, 292, 296, 301, 314, 316, 328, 340, 366, 368, 375, 385, 394], "q = (1, 0, 0) ≡ (0, 1, 0)": [-16, -14, 24, 65, 71, 82, 130, 151, 153, 170, 196, 196, 202, 205, 245, 254, 261, 266, 268, 279, 281, 287, 293, 304, 314, 324, 335, 357, 360, 370, 372, 386, 392], "q = (1, 0, 1/2) ≡ (0, 1, 1/2)": [-11, 17, 26, 69, 118, 125, 129, 134, 140, 170, 171, 181, 193, 205, 244, 255, 264, 266, 268, 276, 283, 285, 293, 311, 311, 319, 334, 362, 363, 367, 369, 378, 385]}, "dispersion_cm-1": {"(ζ, 0, 0)": {"ζ = 0": [-20, 0, 0, 0, 22, 35, 70, 120, 158, 172, 194, 234, 239, 249, 256, 265, 268, 269, 274, 280, 284, 294, 297, 302, 303, 318, 321, 325, 336, 363, 372, 373, 421], "ζ = 1/2*": [-18, 8, 26, 69, 78, 108, 125, 137, 160, 164, 183, 188, 194, 242, 252, 255, 259, 264, 271, 277, 281, 294, 298, 304, 309, 309, 322, 341, 363, 369, 382, 384, 395], "ζ = 1": [-16, -14, 24, 65, 71, 82, 130, 151, 153, 170, 196, 196, 202, 205, 245, 254, 261, 266, 268, 279, 281, 287, 293, 304, 314, 324, 335, 357, 360, 370, 372, 386, 392]}, "(0, ζ, 0)": {"ζ = 0": [-20, 0, 0, 0, 17, 38, 70, 120, 158, 172, 193, 233, 239, 249, 255, 260, 268, 269, 274, 280, 287, 294, 296, 300, 303, 319, 321, 336, 344, 357, 372, 373, 420], "ζ = 1/3*": [-21, 9, 20, 28, 53, 69, 81, 115, 153, 177, 195, 218, 229, 240, 251, 258, 263, 269, 270, 286, 286, 292, 297, 299, 310, 328, 329, 339, 344, 362, 372, 372, 413], "ζ = 1/2*": [-21, 4, 27, 31, 70, 76, 110, 114, 149, 182, 195, 201, 214, 242, 244, 257, 262, 267, 269, 285, 287, 290, 294, 301, 306, 330, 336, 344, 350, 365, 372, 374, 405], "ζ = 1": [-16, -14, 24, 65, 71, 82, 130, 151, 153, 170, 196, 196, 202, 205, 245, 254, 261, 266, 268, 279, 281, 287, 293, 304, 314, 324, 335, 357, 360, 370, 372, 386, 392]}, "(0, 0, ζ)": {"ζ = 0": [-20, 0, 0, 0, 31, 35, 70, 120, 158, 174, 193, 233, 239, 249, 255, 256, 268, 269, 274, 280, 284, 294, 296, 301, 302, 303, 321, 325, 336, 344, 372, 373, 423], "ζ = 1/4*": [-23, 12, 16, 28, 32, 68, 72, 122, 159, 164, 194, 233, 239, 249, 256, 257, 268, 269, 274, 278, 283, 289, 290, 300, 301, 303, 323, 328, 342, 343, 368, 380, 424], "ζ = 1/2": [-26, 10, 23, 26, 26, 68, 124, 125, 134, 160, 194, 232, 240, 250, 257, 259, 266, 269, 274, 278, 281, 283, 286, 300, 302, 302, 324, 330, 341, 354, 358, 386, 424]}}, "density_of_states": {"bin_width_cm-1": 25, "percent_of_modes": [3, 3, 4, 3, 5, 4, 6, 6, 3, 5, 12, 14, 9, 6, 7, 6, 1], "percent_imaginary": 3.3}, "mean_frequency_cm-1": null, "zero_point_energy_meV_per_atom": null, "vibrational_entropy_J_per_K_mol_atoms": null, "isochoric_heat_capacity_J_per_K_mol_atoms": null}, "structure": {"cell": {"a": 6.021, "b": 10.37, "c": 6.864, "beta": 90.17}, "sites": [["Ag", "4g", 0, 0.1437, 0], ["Cr", "4h", 0, 0.337, 0.5], ["P", "2c", 0, 0, 0.5], ["S", "4i", 0.3233, 0, 0.6872], ["S", "8j", 0.1633, 0.1642, 0.3169]], "relaxed_in": "r²SCAN", "starting_structure": "a calculated one from the Alexandria database"}, "ground_state": {"method": "r²SCAN", "program": "our DFT code", "energy_above_hull_meV_per_atom": 80, "magnetic_order": "antiferromagnetic"}, "notes_on_the_results": {"notes": ["For the interpolation, each force constant, apart from the dipoles' part, which is summed by Ewald's method, is shared among its pair's periodic images, with weights that fall as the seventh power of their distance, and the shares are then adjusted to meet Born and Huang's conditions of rotational invariance and zero stress. That leaves the modes at the superlattice's own wavevectors as they were calculated.", "There are imaginary modes at 6 of the 6 wavevectors that were calculated. The lowest calculated mode is 26i cm⁻¹ at q = (0, 0, 1/2). It has 85% of its kinetic energy on Ag. Ag moves furthest. So the crystal would distort at 0 K, unless zero-point motion prevents it. Heat can make such a structure stable, which harmonic phonons can't show.", "The sums over the modes don't count as values, since they need every mode to be real. With every imaginary mode, which is 3.3% of all, taken as a real one of the same size, the sums over the zone give a mean frequency of 231 cm⁻¹, a zero-point energy of 42.9 meV per atom, and at 298 K an entropy of 29.8 and a heat capacity of 22.1 J/(K·mol of atoms).", "The forces are those of its calculated antiferromagnetic order at 0 K.", "The dispersion's lines are in the reciprocal axes of the conventional cell, and run from Γ up to the wave that doubles the primitive cell. A point with * is interpolated, which is least sure for the lowest branches, and can make a real mode imaginary, or an imaginary one real. At ζ = 0 the longitudinal modes have their shift for that direction.", "The remaining notes are on the crystal's structure and ground state.", "Without a U, the gap in r²SCAN of a compound with moments on an open d shell can be several times too narrow."]}, "run_times": {"this_property": ["Our DFT code, r²SCAN single point, 90 runs (spin-polarised): from 29 s (22 atoms, 128 k-points) to 5.2 min (44 atoms, 64 k-points) on 16 vCPUs, summing to 3.0 h.", "Our DFT code, PBEsol+U single point, 12 runs (22 atoms, spin-polarised): from 10 s (16 k-points, light settings) to 27 s (24 k-points) on 4 vCPUs (AMD EPYC), summing to 3.5 min.", "Our DFT code, PBEsol+U single point, 2 runs (22 atoms, spin-polarised): 17 s (96 k-points) and 21 s (128 k-points) on 16 vCPUs (AMD EPYC).", "Our DFT code, PBEsol+U search for the lowest filling of the orbitals, 2 runs (22 atoms, 9 k-points, spin-polarised, light settings): 6 to 7 s each on 4 vCPUs (AMD EPYC).", "Our DFT code, PBEsol+U relaxation, 2 runs (22 atoms, 50 k-points, spin-polarised): 13 s (2 steps) and 29 s (8 steps) on 16 vCPUs (AMD EPYC).", "Our DFT code, PBEsol+U single point with band energies, 3 runs (22 atoms, 96 k-points, spin-polarised): from 21 s (bands at 46 k-points) to 34 s (bands at 102 k-points) on 16 vCPUs (AMD EPYC), summing to 88 s.", "Our DFT code, PBEsol+U DFPT permittivity and Born charges with their ground state (22 atoms, 96 k-points, further k-points of its own for the field's response, spin-polarised): 6.4 min on 16 vCPUs (AMD EPYC).", "phonopy, phonon spectrum and thermal properties from given force constants (11 atoms): 4 s on 4 vCPUs (AMD EPYC).", "phonopy, phonon spectrum and thermal properties from given force constants (11 atoms): 18 s on 1 vCPU (Intel Xeon).", "phonopy, phonon density of states from given force constants (11 atoms): 6 s on 1 vCPU (Intel Xeon).", "phonopy, phonon dispersion from given force constants (11 atoms): 1 s on 1 vCPU (Intel Xeon).", "Together these used 50 vCPU-hours."]}}